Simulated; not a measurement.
{"material": "Pt₃Ga on GaAs(001)", "family": "metallic compounds on III–V and II–VI semiconductors", "design": {"semiconductor": "GaAs", "face": "(001)", "contact": "Pt3Ga"}, "name": "Pt₃Ga on GaAs(001)", "semiconductor": "GaAs", "semiconductor_face": "(001)", "contact": "Pt3Ga", "contact_structure": "relaxed from COD 1523390", "contact_space_group": "P4/mbm", "spin": "none, so any magnetic order is left out", "terminating_element": null, "segregated_element": null, "method": "Periodic cells of alternating semiconductor and contact, each with two interfaces and its own orientation of the contact, which takes the strain. The learned potential PET-MAD chose each cell's endings and arrangement. Our DFT code then relaxed all but the semiconductor's middle in r²SCAN (PAW, 480 eV). A barrier joins r²SCAN's Fermi level to the bulk's HSE06 band edges through the electrostatic potential in that middle, with spin–orbit coupling in the valence edge. It and the interface energy are means of the cell's two interfaces. The interface energy is against the bulk semiconductor and the strained contact, whose strain energy is the learned potential's, at the chemical potentials given, which are in the middle of any range that is left free, and against the pure element for any added atoms. That with no reservoir has each cell at the potentials that favour it least, of those that the two crystals allow. A relaxation has settled once its forces are under 0.12 eV/Å and the next step promises under 0.03 eV, or once they are under 0.35 eV/Å and two steps have gained under 0.03 eV.", "check_against_measurements": {"summary": "This method failed its comparison with measurements on such contacts. Against 47 published barriers of cleanly laid contacts on III–V crystals, nearly all pure metals and two on an antimony-covered face, it was 0.30 eV off (root mean square), and 0.19 eV too low on average. The difference between two contacts on one crystal was 0.22 eV off, which is worse than the 0.17 eV of predicting none, though the difference between two semiconductors under one metal did beat that. These compounds, the ordered alloys and interface energies are unchecked. So these values are this method's, and aren't known to be a real contact's.", "properties": {}}, "notes": ["arsenic's chemical potential is against its layers as r²SCAN relaxed them, which lie much further apart than in grey arsenic", "every interface is clean and at 0 K; the search lets the outer 3 to 4 Å of each crystal mix, which for a reactive metal can take up most or all of the contact, as that may be only 11 Å thick", "the search is short and can miss the lowest arrangement, and the barriers have no image lowering or band bending", "the k-mesh is shifted to leave out the zone's centre, so states at a band's very edge aren't sampled; a negative barrier means that the Fermi level lies in the band, and its size is rough", "VASP supplied the band edges' small steps from the k-mesh to the true extrema, and the spin–orbit shift"], "electron_barrier_eV": 0.87, "hole_barrier_eV": 0.35, "hse06_band_gap_eV": 1.23, "interface_energy_J_per_m2": 0.53, "interface_energy_with_no_reservoir_J_per_m2": 0.62, "values_are": "means over the cells", "cells_without_a_result": 0, "barrier_standard_error_eV": 0.1, "barrier_standard_error_is": "from the 0.14 eV by which such a contact's cells usually scatter", "chemical_potentials_against_the_elements_eV": {"Ga": -0.45, "As": -0.45, "Pt": -0.49}, "cells": [{"contact_face": "(110)", "contact_strains_percent": [3.1, 1.4], "area_angstrom2": 64.3, "formula": "As36Ga48Pt42", "electron_barrier_eV": 0.84, "hole_barrier_eV": 0.38, "interface_energy_J_per_m2": 0.44, "rough_electron_barriers_at_the_semiconductors_upper_and_lower_faces_from_the_field_in_its_middle_eV": [0.97, 0.72], "k_mesh": [4, 4, 1], "largest_force_eV_per_angstrom": 0.072, "relaxation_settled": true, "thickest_mixed_layer_angstrom": 0.0, "contact_atoms": 58, "contact_atoms_over_3.6_angstrom_from_the_semiconductors": 44, "structure_from_the_learned_potential": {"lattice_angstrom": [[8.019, 0.0, 0.0], [0.0, 8.019, 0.0], [-0.006, 2.011, 38.498]], "species": ["Pt", "Pt", "Pt", "Pt", "Pt", "Pt", "Pt", "Pt", "Ga", "Ga", "Ga", "Ga", "Pt", "Pt", "Pt", "Pt", "As", "As", "As", "As", "Ga", "Ga", "Ga", "Ga", "As", "As", "As", "As", "Ga", "Ga", "Ga", "Ga", "As", "As", "As", "As", "Ga", "Ga", "Ga", "Ga", "As", "As", "As", "As", "Ga", "Ga", "Ga", "Ga", "As", "As", "As", "As", "Ga", "Ga", "Ga", "Ga", "As", "As", "As", "As", "Ga", "Ga", "Ga", "Ga", "As", "As", "As", "As", "Ga", "Ga", "Ga", "Ga", "As", "As", "As", "As", "Ga", "Ga", "Ga", "Ga", "As", "As", "As", "As", "Pt", "Pt", "Pt", "Pt", "Pt", "Pt", "Ga", "Ga", "Ga", "Ga", "Pt", "Pt", "Pt", "Pt", "Pt", "Pt", "Pt", "Pt", "Ga", "Ga", "Ga", "Ga", "Pt", "Pt", "Pt", "Pt", "Pt", "Pt", "Pt", "Pt", "Pt", "Pt", "Pt", "Pt", "Ga", "Ga", "Ga", "Ga", "Pt", "Pt", "Pt", "Pt"], "cartesian_positions_angstrom": [[2.008, 4.003, -15.528], [6.019, 8.014, -15.31], [4.034, 2.026, -15.021], [8.004, 5.978, -15.017], [2.008, 8.015, -14.918], [4.029, 5.977, -15.016], [8.002, 2.025, -15.016], [6.019, 4.0, -14.436], [2.007, 5.911, -13.52], [2.009, 2.104, -13.527], [6.013, 1.715, -13.405], [6.014, 6.289, -13.41], [3.629, 4.002, -12.973], [0.387, 4.002, -12.973], [7.894, -0.011, -12.955], [4.128, 8.012, -12.955], [3.991, 5.99, -11.399], [0.025, 5.989, -11.399], [3.989, 2.016, -11.4], [0.027, 2.014, -11.402], [6.018, 5.963, -9.948], [6.018, 2.047, -9.952], [2.007, 6.04, -9.908], [2.007, 1.97, -9.907], [6.017, 8.016, -8.579], [2.007, 4.005, -8.535], [6.016, 4.004, -8.495], [2.007, 8.014, -8.483], [7.998, -0.002, -7.098], [4.035, 8.018, -7.099], [3.998, 4.008, -7.087], [0.014, 4.008, -7.087], [4.013, 6.015, -5.676], [4.013, 2.0, -5.676], [8.017, 6.015, -5.676], [8.017, 2.001, -5.676], [6.015, 2.005, -4.253], [6.015, 6.015, -4.253], [2.005, 2.005, -4.253], [2.005, 6.015, -4.253], [6.015, 4.01, -2.835], [6.015, 0.0, -2.835], [2.005, 4.01, -2.835], [2.005, 0.0, -2.835], [0.0, 0.0, -1.418], [0.0, 4.01, -1.418], [4.01, 0.0, -1.418], [4.01, 4.01, -1.418], [0.0, 2.005, 0.0], [0.0, 6.015, 0.0], [4.01, 2.005, 0.0], [4.01, 6.015, 0.0], [2.005, 6.015, 1.418], [2.005, 2.005, 1.418], [6.015, 6.015, 1.418], [6.015, 2.005, 1.418], [2.005, 0.0, 2.835], [2.005, 4.01, 2.835], [6.015, 0.0, 2.835], [6.015, 4.01, 2.835], [4.01, 4.01, 4.253], [4.01, 0.0, 4.253], [8.019, 4.01, 4.253], [8.019, 0.0, 4.253], [3.999, 6.014, 5.667], [3.999, 2.005, 5.676], [8.027, 6.014, 5.666], [8.027, 2.004, 5.676], [6.013, 6.018, 7.06], [6.013, 2.008, 7.08], [2.002, 6.018, 7.108], [2.002, 2.008, 7.122], [6.012, 4.023, 8.482], [6.012, 8.009, 8.481], [2.002, 4.021, 8.551], [2.001, 8.011, 8.551], [4.049, 8.0, 9.947], [7.972, 4.03, 9.949], [4.049, 4.026, 9.948], [7.971, 8.003, 9.95], [7.977, 2.007, 11.321], [4.043, 2.003, 11.321], [4.002, 6.013, 11.388], [0.001, 6.016, 11.39], [1.999, 2.004, 12.55], [2.001, 6.015, 12.686], [7.522, 2.004, 13.699], [4.496, 2.002, 13.699], [4.584, 6.015, 13.757], [7.437, 6.013, 13.76], [6.01, 3.983, 14.05], [6.011, 0.026, 14.05], [1.999, 3.93, 14.078], [2.005, 0.082, 14.079], [2.0, 6.016, 15.463], [8.025, 7.998, 15.779], [3.997, 4.03, 15.777], [3.997, 7.999, 15.782], [8.026, 4.03, 15.782], [2.001, 2.006, 15.725], [6.011, 2.006, 15.963], [6.01, 6.014, 16.217], [2.003, 0.088, 17.724], [2.0, 3.928, 17.725], [6.011, 3.89, 17.745], [6.014, 0.123, 17.744], [8.062, 2.003, 17.734], [3.962, 2.008, 17.733], [3.547, 6.012, 17.738], [0.455, 6.017, 17.74], [6.009, 6.014, 19.149], [2.001, 2.006, 19.588], [4.016, 7.974, 19.633], [-0.014, 4.054, 19.636], [8.002, 7.975, 19.638], [4.015, 4.054, 19.639], [6.01, 2.007, 19.659], [1.998, 6.015, 20.112], [6.012, 0.05, 21.442], [6.011, 3.967, 21.442], [2.003, 3.862, 21.513], [2.003, 0.152, 21.512], [3.902, 2.001, 21.523], [0.104, 2.007, 21.524], [7.528, 6.014, 21.575], [4.492, 6.018, 21.574]]}, "structure_relaxed_in_r2scan": {"lattice_angstrom": [[8.019, 0.0, 0.0], [0.0, 8.019, 0.0], [-0.002, 2.013, 38.508]], "species": ["Pt", "Pt", "Pt", "Pt", "Pt", "Pt", "Pt", "Pt", "Ga", "Ga", "Ga", "Ga", "Pt", "Pt", "Pt", "Pt", "As", "As", "As", "As", "Ga", "Ga", "Ga", "Ga", "As", "As", "As", "As", "Ga", "Ga", "Ga", "Ga", "As", "As", "As", "As", "Ga", "Ga", "Ga", "Ga", "As", "As", "As", "As", "Ga", "Ga", "Ga", "Ga", "As", "As", "As", "As", "Ga", "Ga", "Ga", "Ga", "As", "As", "As", "As", "Ga", "Ga", "Ga", "Ga", "As", "As", "As", "As", "Ga", "Ga", "Ga", "Ga", "As", "As", "As", "As", "Ga", "Ga", "Ga", "Ga", "As", "As", "As", "As", "Pt", "Pt", "Pt", "Pt", "Pt", "Pt", "Ga", "Ga", "Ga", "Ga", "Pt", "Pt", "Pt", "Pt", "Pt", "Pt", "Pt", "Pt", "Ga", "Ga", "Ga", "Ga", "Pt", "Pt", "Pt", "Pt", "Pt", "Pt", "Pt", "Pt", "Pt", "Pt", "Pt", "Pt", "Ga", "Ga", "Ga", "Ga", "Pt", "Pt", "Pt", "Pt"], "cartesian_positions_angstrom": [[2.006, 4.006, -15.542], [6.015, 8.016, -15.433], [4.026, 2.015, -15.021], [8.005, 5.997, -15.02], [2.005, 8.016, -14.805], [4.026, 5.997, -15.021], [8.004, 2.015, -15.02], [6.016, 4.006, -14.602], [2.006, 5.796, -13.549], [2.006, 2.217, -13.549], [6.014, 1.719, -13.484], [6.014, 6.293, -13.484], [3.768, 4.006, -12.966], [0.245, 4.006, -12.966], [7.882, -0.003, -12.966], [4.144, 8.016, -12.964], [4.0, 6.007, -11.408], [0.015, 6.008, -11.409], [3.999, 2.006, -11.408], [0.014, 2.005, -11.409], [6.017, 5.969, -9.946], [6.017, 2.046, -9.946], [2.006, 6.053, -9.923], [2.006, 1.962, -9.923], [6.015, 8.018, -8.566], [2.006, 4.008, -8.55], [6.015, 4.008, -8.492], [2.006, 8.017, -8.478], [7.998, -0.002, -7.095], [4.033, 8.018, -7.095], [3.995, 4.008, -7.094], [0.016, 4.008, -7.094], [4.011, 6.014, -5.676], [4.011, 2.004, -5.676], [8.018, 6.014, -5.676], [8.018, 2.003, -5.676], [6.015, 2.005, -4.253], [6.015, 6.015, -4.253], [2.005, 2.005, -4.253], [2.005, 6.015, -4.253], [6.015, 4.01, -2.835], [6.015, 0.0, -2.835], [2.005, 4.01, -2.835], [2.005, 0.0, -2.835], [0.0, 0.0, -1.418], [0.0, 4.01, -1.418], [4.01, 0.0, -1.418], [4.01, 4.01, -1.418], [0.0, 2.005, 0.0], [0.0, 6.015, 0.0], [4.01, 2.005, 0.0], [4.01, 6.015, 0.0], [2.005, 6.015, 1.418], [2.005, 2.005, 1.418], [6.015, 6.015, 1.418], [6.015, 2.005, 1.418], [2.005, 0.0, 2.835], [2.005, 4.01, 2.835], [6.015, 0.0, 2.835], [6.015, 4.01, 2.835], [4.01, 4.01, 4.253], [4.01, 0.0, 4.253], [8.019, 4.01, 4.253], [8.019, 0.0, 4.253], [3.996, 6.015, 5.66], [4.0, 2.005, 5.683], [8.033, 6.015, 5.66], [8.028, 2.005, 5.683], [6.014, 6.016, 7.042], [6.014, 2.007, 7.095], [2.004, 6.016, 7.106], [2.004, 2.007, 7.137], [6.014, 4.043, 8.477], [6.014, 7.991, 8.477], [2.004, 4.031, 8.556], [2.004, 8.002, 8.556], [4.05, 7.984, 9.951], [7.978, 4.052, 9.951], [4.05, 4.052, 9.951], [7.978, 7.984, 9.951], [7.93, 2.008, 11.278], [4.096, 2.008, 11.278], [3.971, 6.018, 11.431], [0.036, 6.018, 11.431], [2.003, 2.008, 12.403], [2.004, 6.018, 12.77], [7.638, 2.009, 13.694], [4.386, 2.008, 13.695], [4.624, 6.019, 13.794], [7.402, 6.018, 13.794], [6.012, 3.932, 13.989], [6.014, 0.084, 13.989], [2.002, 3.793, 14.149], [2.005, 0.223, 14.148], [2.003, 6.018, 15.448], [8.033, 8.015, 15.791], [3.993, 4.022, 15.792], [3.995, 8.015, 15.793], [8.032, 4.021, 15.793], [2.003, 2.008, 16.027], [6.013, 2.009, 15.844], [6.013, 6.018, 16.23], [2.004, 0.026, 17.742], [2.003, 3.992, 17.741], [6.014, 3.894, 17.738], [6.013, 0.124, 17.738], [7.859, 2.007, 17.78], [4.167, 2.01, 17.78], [3.573, 6.018, 17.721], [0.433, 6.019, 17.721], [6.013, 6.019, 19.175], [2.003, 2.01, 19.416], [4.007, 7.988, 19.644], [-0.001, 4.05, 19.644], [8.019, 7.987, 19.645], [4.007, 4.05, 19.645], [6.013, 2.009, 19.849], [2.003, 6.018, 20.061], [6.013, -0.012, 21.429], [6.013, 4.031, 21.428], [2.003, 3.884, 21.477], [2.003, 0.134, 21.477], [3.758, 2.009, 21.552], [0.248, 2.009, 21.552], [7.589, 6.019, 21.575], [4.438, 6.019, 21.574]]}}, {"contact_face": "(001)", "contact_strains_percent": [3.1, 3.1], "area_angstrom2": 64.3, "formula": "As32Ga52Pt56", "electron_barrier_eV": 0.91, "hole_barrier_eV": 0.32, "interface_energy_J_per_m2": 0.61, "k_mesh": [4, 4, 1], "largest_force_eV_per_angstrom": 0.035, "relaxation_settled": true, "thickest_mixed_layer_angstrom": 0.0, "contact_atoms": 72, "contact_atoms_over_3.6_angstrom_from_the_semiconductors": 56, "structure_from_the_learned_potential": {"lattice_angstrom": [[8.019, 0.0, 0.0], [0.0, 8.019, 0.0], [-0.027, -3.987, 41.348]], "species": ["Pt", "Pt", "Pt", "Pt", "Ga", "Ga", "Ga", "Ga", "Pt", "Pt", "Pt", "Pt", "Pt", "Pt", "Pt", "Pt", "Ga", "Ga", "Ga", "Ga", "As", "As", "As", "As", "Ga", "Ga", "Ga", "Ga", "As", "As", "As", "As", "Ga", "Ga", "Ga", "Ga", "As", "As", "As", "As", "Ga", "Ga", "Ga", "Ga", "As", "As", "As", "As", "Ga", "Ga", "Ga", "Ga", "As", "As", "As", "As", "Ga", "Ga", "Ga", "Ga", "As", "As", "As", "As", "Ga", "Ga", "Ga", "Ga", "As", "As", "As", "As", "Ga", "Ga", "Ga", "Ga", "As", "As", "As", "As", "Ga", "Ga", "Ga", "Ga", "Pt", "Pt", "Pt", "Pt", "Pt", "Pt", "Pt", "Pt", "Ga", "Ga", "Ga", "Ga", "Pt", "Pt", "Pt", "Pt", "Pt", "Pt", "Pt", "Pt", "Pt", "Pt", "Pt", "Pt", "Pt", "Pt", "Pt", "Pt", "Ga", "Ga", "Ga", "Ga", "Pt", "Pt", "Pt", "Pt", "Pt", "Pt", "Pt", "Pt", "Ga", "Ga", "Ga", "Ga", "Pt", "Pt", "Pt", "Pt", "Pt", "Pt", "Pt", "Pt", "Pt", "Pt", "Pt", "Pt"], "cartesian_positions_angstrom": [[0.012, 8.016, -16.458], [4.024, 8.012, -16.458], [4.021, 3.993, -16.458], [0.016, 3.989, -16.458], [2.022, 6.001, -16.189], [6.03, 6.009, -16.183], [6.032, 1.992, -16.182], [2.02, 1.999, -16.179], [0.015, 6.002, -14.51], [4.023, 6.002, -14.505], [4.024, 1.993, -14.488], [0.014, 1.992, -14.482], [2.017, 8.004, -14.475], [6.026, 3.996, -14.475], [6.026, 8.008, -14.471], [2.016, 4.001, -14.471], [4.017, 8.001, -12.875], [0.01, 7.997, -12.875], [4.02, 4.008, -12.875], [0.008, 4.012, -12.875], [0.004, 1.995, -11.385], [4.012, 1.995, -11.383], [4.014, 6.005, -11.365], [0.002, 6.005, -11.361], [6.018, 2.003, -9.954], [2.008, 2.003, -9.954], [2.009, 6.012, -9.938], [6.017, 6.012, -9.936], [2.006, 0.002, -8.524], [6.017, 0.002, -8.522], [2.006, 4.002, -8.522], [6.017, 4.001, -8.521], [4.011, -0.0, -7.102], [0.002, -0.0, -7.101], [4.011, 4.008, -7.101], [0.002, 4.009, -7.1], [4.011, 6.013, -5.675], [4.011, 2.002, -5.676], [8.02, 6.013, -5.674], [8.02, 2.002, -5.675], [6.015, 2.005, -4.253], [6.015, 6.015, -4.253], [2.005, 2.005, -4.253], [2.005, 6.015, -4.253], [6.015, 4.01, -2.835], [6.015, 0.0, -2.835], [2.005, 4.01, -2.835], [2.005, 0.0, -2.835], [0.0, 0.0, -1.418], [0.0, 4.01, -1.418], [4.01, 0.0, -1.418], [4.01, 4.01, -1.418], [0.0, 2.005, 0.0], [0.0, 6.015, 0.0], [4.01, 2.005, 0.0], [4.01, 6.015, 0.0], [2.005, 6.015, 1.418], [2.005, 2.005, 1.418], [6.015, 6.015, 1.418], [6.015, 2.005, 1.418], [2.005, 0.0, 2.835], [2.005, 4.01, 2.835], [6.015, 0.0, 2.835], [6.015, 4.01, 2.835], [4.01, 4.01, 4.253], [4.01, 0.0, 4.253], [8.019, 4.01, 4.253], [8.019, 0.0, 4.253], [4.009, 6.014, 5.675], [4.009, 2.004, 5.675], [8.019, 6.014, 5.675], [8.018, 2.004, 5.675], [6.014, 6.015, 7.095], [6.014, 2.004, 7.096], [2.004, 2.005, 7.098], [2.004, 6.014, 7.099], [6.008, 4.01, 8.522], [6.008, 8.018, 8.524], [1.998, 8.019, 8.528], [1.998, 4.008, 8.53], [8.008, 0.012, 10.03], [4.003, 0.011, 10.03], [8.005, 4.02, 10.03], [4.005, 4.022, 10.03], [8.012, 6.026, 11.623], [4.003, 2.016, 11.623], [8.006, 2.016, 11.626], [3.997, 6.026, 11.626], [1.995, 4.024, 11.644], [1.995, 0.013, 11.648], [6.004, 0.015, 11.652], [6.004, 4.022, 11.656], [1.998, 2.023, 13.329], [6.008, 6.032, 13.331], [1.995, 6.03, 13.336], [6.004, 2.021, 13.338], [8.012, 4.023, 13.61], [8.01, 0.009, 13.61], [3.997, 0.014, 13.61], [3.995, 4.019, 13.61], [7.484, 2.014, 15.433], [3.473, 6.024, 15.433], [1.992, 0.534, 15.424], [6.002, 4.543, 15.422], [6.002, 7.51, 15.426], [1.992, 3.499, 15.428], [0.519, 6.025, 15.435], [4.528, 2.015, 15.435], [8.008, 0.011, 17.285], [3.999, 4.022, 17.285], [3.997, 0.01, 17.285], [8.006, 4.02, 17.285], [6.007, 2.023, 17.483], [1.997, 6.033, 17.483], [6.004, 6.026, 17.474], [1.994, 2.016, 17.476], [8.006, 6.024, 19.248], [3.997, 2.014, 19.247], [6.002, 0.015, 19.249], [1.992, 4.024, 19.249], [1.991, 0.011, 19.252], [6.001, 4.02, 19.252], [8.009, 2.015, 19.251], [4.0, 6.025, 19.251], [6.008, 6.031, 21.012], [1.998, 2.022, 21.012], [6.003, 2.021, 21.024], [1.994, 6.031, 21.02], [3.997, 0.014, 21.215], [8.006, 4.021, 21.215], [8.004, 0.012, 21.215], [3.996, 4.019, 21.215], [7.487, 2.014, 23.078], [3.476, 6.024, 23.073], [1.989, 0.539, 23.064], [5.999, 4.55, 23.064], [5.999, 7.501, 23.068], [1.99, 3.493, 23.068], [0.511, 6.024, 23.071], [4.519, 2.015, 23.076]]}, "structure_relaxed_in_r2scan": {"lattice_angstrom": [[8.019, 0.0, 0.0], [0.0, 8.019, 0.0], [-0.022, -3.988, 41.334]], "species": ["Pt", "Pt", "Pt", "Pt", "Ga", "Ga", "Ga", "Ga", "Pt", "Pt", "Pt", "Pt", "Pt", "Pt", "Pt", "Pt", "Ga", "Ga", "Ga", "Ga", "As", "As", "As", "As", "Ga", "Ga", "Ga", "Ga", "As", "As", "As", "As", "Ga", "Ga", "Ga", "Ga", "As", "As", "As", "As", "Ga", "Ga", "Ga", "Ga", "As", "As", "As", "As", "Ga", "Ga", "Ga", "Ga", "As", "As", "As", "As", "Ga", "Ga", "Ga", "Ga", "As", "As", "As", "As", "Ga", "Ga", "Ga", "Ga", "As", "As", "As", "As", "Ga", "Ga", "Ga", "Ga", "As", "As", "As", "As", "Ga", "Ga", "Ga", "Ga", "Pt", "Pt", "Pt", "Pt", "Pt", "Pt", "Pt", "Pt", "Ga", "Ga", "Ga", "Ga", "Pt", "Pt", "Pt", "Pt", "Pt", "Pt", "Pt", "Pt", "Pt", "Pt", "Pt", "Pt", "Pt", "Pt", "Pt", "Pt", "Ga", "Ga", "Ga", "Ga", "Pt", "Pt", "Pt", "Pt", "Pt", "Pt", "Pt", "Pt", "Ga", "Ga", "Ga", "Ga", "Pt", "Pt", "Pt", "Pt", "Pt", "Pt", "Pt", "Pt", "Pt", "Pt", "Pt", "Pt"], "cartesian_positions_angstrom": [[0.012, 8.016, -16.469], [4.021, 8.01, -16.47], [4.021, 4.0, -16.469], [0.013, 3.993, -16.469], [2.023, 6.003, -16.153], [6.024, 6.004, -16.154], [6.033, 1.994, -16.151], [2.014, 1.995, -16.154], [0.024, 6.005, -14.519], [4.013, 6.005, -14.506], [4.034, 1.995, -14.512], [0.003, 1.995, -14.498], [2.017, 8.018, -14.483], [6.027, 4.009, -14.483], [6.027, 8.0, -14.483], [2.017, 3.99, -14.482], [4.02, 8.012, -12.861], [0.012, 8.002, -12.861], [4.022, 3.999, -12.861], [0.011, 4.009, -12.861], [0.005, 1.997, -11.372], [4.018, 1.997, -11.365], [4.015, 6.007, -11.366], [0.008, 6.007, -11.359], [6.022, 2.0, -9.952], [2.01, 2.001, -9.954], [2.013, 6.01, -9.945], [6.02, 6.01, -9.947], [2.009, -0.001, -8.528], [6.019, -0.003, -8.527], [2.009, 4.002, -8.527], [6.019, 4.004, -8.526], [4.013, -0.002, -7.102], [0.004, -0.003, -7.102], [4.013, 4.007, -7.102], [0.004, 4.008, -7.102], [4.011, 6.012, -5.677], [4.01, 2.002, -5.677], [8.02, 6.012, -5.677], [8.02, 2.002, -5.678], [6.015, 2.005, -4.253], [6.015, 6.015, -4.253], [2.005, 2.005, -4.253], [2.005, 6.015, -4.253], [6.015, 4.01, -2.835], [6.015, 0.0, -2.835], [2.005, 4.01, -2.835], [2.005, 0.0, -2.835], [0.0, 0.0, -1.418], [0.0, 4.01, -1.418], [4.01, 0.0, -1.418], [4.01, 4.01, -1.418], [0.0, 2.005, 0.0], [0.0, 6.015, 0.0], [4.01, 2.005, 0.0], [4.01, 6.015, 0.0], [2.005, 6.015, 1.418], [2.005, 2.005, 1.418], [6.015, 6.015, 1.418], [6.015, 2.005, 1.418], [2.005, 0.0, 2.835], [2.005, 4.01, 2.835], [6.015, 0.0, 2.835], [6.015, 4.01, 2.835], [4.01, 4.01, 4.253], [4.01, 0.0, 4.253], [8.019, 4.01, 4.253], [8.019, 0.0, 4.253], [4.01, 6.015, 5.679], [4.008, 2.005, 5.679], [8.018, 6.015, 5.679], [8.02, 2.005, 5.679], [6.013, 6.018, 7.103], [6.013, 2.006, 7.101], [2.004, 2.008, 7.103], [2.003, 6.016, 7.102], [6.01, 4.011, 8.516], [6.01, 8.024, 8.519], [2.001, 8.02, 8.517], [2.001, 4.014, 8.52], [8.016, 0.01, 10.014], [4.002, 0.008, 10.014], [8.011, 4.017, 10.014], [4.007, 4.019, 10.014], [8.003, 6.024, 11.636], [3.993, 2.015, 11.636], [8.022, 2.015, 11.637], [4.012, 6.024, 11.638], [1.998, 4.031, 11.659], [1.998, 0.0, 11.666], [6.008, 0.021, 11.661], [6.008, 4.01, 11.667], [1.998, 2.018, 13.309], [6.008, 6.028, 13.309], [1.997, 6.024, 13.307], [6.006, 2.014, 13.307], [8.015, 4.02, 13.624], [8.011, 0.01, 13.625], [4.004, 0.011, 13.624], [3.999, 4.019, 13.624], [7.445, 2.016, 15.424], [3.435, 6.026, 15.424], [1.997, 0.567, 15.419], [6.007, 4.577, 15.418], [6.006, 7.474, 15.422], [1.997, 3.464, 15.423], [0.558, 6.025, 15.426], [4.568, 2.016, 15.426], [8.012, 0.012, 17.285], [4.003, 4.021, 17.285], [4.001, 0.012, 17.285], [8.01, 4.021, 17.285], [6.008, 2.018, 17.492], [1.998, 6.028, 17.492], [6.005, 6.023, 17.484], [1.995, 2.014, 17.485], [7.949, 6.027, 19.246], [3.94, 2.017, 19.246], [6.005, 0.073, 19.244], [1.996, 4.083, 19.243], [1.996, -0.049, 19.246], [6.005, 3.96, 19.247], [8.071, 2.017, 19.247], [4.062, 6.027, 19.247], [6.007, 6.028, 20.998], [1.997, 2.019, 20.999], [6.007, 2.015, 21.008], [1.997, 6.025, 21.005], [4.001, 0.013, 21.206], [8.011, 4.021, 21.206], [8.008, 0.013, 21.206], [3.999, 4.022, 21.206], [7.454, 2.017, 23.074], [3.443, 6.027, 23.07], [1.994, 0.577, 23.064], [6.004, 4.588, 23.064], [6.004, 7.464, 23.066], [1.994, 3.455, 23.067], [0.547, 6.027, 23.066], [4.556, 2.017, 23.07]]}}], "notes_on_the_results": {"notes": ["the search could add or remove atoms at the chemical potentials given, as if from a reservoir, and the interface energy includes what that gained; had the two crystals been their only source, with pure elements left over, the same cells would give 0.62 J/m², or less if those elements reacted in turn", "the calculated gap is 0.2 to 0.4 eV narrower than the measured one"]}, "run_times": ["structure search with the learned potential PET-MAD, 2 runs (126 to 140 atoms): 964 to 1,074 s each on 16 vCPUs (AMD EPYC).", "r²SCAN relaxation in our DFT code, 2 runs (126 to 140 atoms): 176 to 271 s each on 16 vCPUs (AMD EPYC, Intel Xeon).", "r²SCAN single point in our DFT code (126 atoms): 720 s on 16 vCPUs (AMD EPYC).", "r²SCAN single point in our DFT code (140 atoms): 194 s on 60 vCPUs (AMD EPYC)."]}